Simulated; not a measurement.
{"material": "amorphous Ti₀.₇Si₀.₃O₁.₄₅N₀.₃₆ on Si", "family": "amorphous insulators on silicon, germanium and other cubic channels", "design": {"channel": "Si", "host": "Ti", "guest": "Si", "share": 0.3, "nitrogen": 0.2}, "what": "one periodic stack of amorphous Ti₀.₇Si₀.₃O₁.₄₅N₀.₃₆ and Si(001), with two interfaces", "formula": "Ti30N18O75Si101", "method": "A stack is periodic, with two abrupt interfaces on Si(001), and has no native oxide, interlayer, hydrogen or fixed charge. The insulator has just enough extra anions to take the electrons of the faces' cut bonds. The insulator was melted and quenched between the faces by the learned potential PET-MAD, with every mass set to 25 u, under restraints that keep the channel whole, its back bonds free of anions, the anions apart and the film unpolarised. Then r²SCAN relaxed it for up to about eight steps at one k-point, with the channel's inner planes held, and lined up the two sides by the potentials at their atoms. The insulator's edges are medians over 6 cells of the glass alone, which PET-MAD quenched and r²SCAN relaxed. They are from PBE0 with 1/ε∞ of exact exchange, in one snapshot of PET-MAD's zero-point and 300 K vibrations. The channel's edges are HSE06's at r²SCAN's lattice, with the valence edge raised as spin–orbit coupling raises r²SCAN's. The code is our DFT code, but for the channel's lattice and spin–orbit shift and the glass's ε∞, which are VASP's.", "check_against_measurements": {"summary": "This method failed its check, against internal photoemission from one group on 12 channels and photoemission from seven groups on silicon. Between channels, a change in the insulator's conduction edge over the channel's valence edge was 0.68 eV off (root mean square), where 0.5 was allowed and predicting no change gives 0.70. A change of insulator was 0.69 eV off for electrons, against 0.64, and 0.87 for holes, against 0.92. Without silica, both were about twice as far off as predicting no change. Against internal photoemission, the conduction edges of insulators other than silica lay 0.5 eV too low on silicon, on average, and 0.5 eV too high on germanium. Barriers for holes were 0.7 eV too high on average, and Al₂O₃'s and HfO₂'s on silicon 0.9 to 2.3 eV too high. Nine of the alloy channels weren't compared, SiGe among them. The channel's gap, which the barrier for electrons subtracts, is unchecked, as are the density, the permittivity and the bonds.", "properties": {}}, "caveats": ["The potential feels no long-range field, and it sets where the ions near the interface end up, and so the interface's dipole. Melting eight pairs again in r²SCAN moved their mean barriers by up to 0.7 eV, and the standard errors leave that out.", "A stack has a gap if r²SCAN gives it over 0.3 eV at its one k-point. The others are averaged in, and the mean is unsound if they are the majority.", "By our own rule, a cell is partly crystallised if its cations' strongest Bragg peak is over half a perfect crystal's. Glassy ones have 0.15 to 0.4 of it, and some lie between.", "The hybrid's gaps of these glasses can miss those of real films by about 2 eV either way. Silica's is 9.9 eV against a measured 8.9 (Afanas'ev and Stesmans, 2000)."], "against_photoemission": "This very pair wasn't compared. In the check's TiO₂ on Si, the barrier for holes is 1.13 eV above one group's measured value. Nitrogen moves the valence edge, and this design may miss by another amount.", "this_stack": {"electron_barrier_ev": null, "hole_barrier_ev": null, "r2scan_gap_at_one_k_point_ev": 0.072}, "mean_of_all_stacks": {"electron_barrier_ev": null, "hole_barrier_ev": null, "percent_with_a_gap": 40.0}, "partly_crystallised": false, "strongest_bragg_peak_of_the_cations": 0.231, "mean_atom_of_the_channel_faces": {"bonds_to_insulator_anions": 1.938, "bonds_to_insulator_cations": 0.062, "bonds_along_the_face": 0.0, "share_with_under_four_bonds": 0.062}, "largest_force_left_ev_angstrom": 0.159, "quench_ps": 13.8, "structure_from_learned_potential": {"lattice_angstrom": [[10.88, 0.0, 0.0], [0.0, 10.88, 0.0], [0.0, 0.0, 31.429]], "sites_fractional": [["Si", 0.0285, 0.0005, 0.4379], ["Si", 0.222, 0.2209, 0.4351], ["Si", 0.9752, 0.5026, 0.4297], ["Si", 0.293, 0.7701, 0.435], ["Si", 0.4759, 0.9948, 0.4405], ["Si", 0.7759, 0.2893, 0.4365], ["Si", 0.5178, 0.531, 0.4317], ["Si", 0.7065, 0.7236, 0.419], ["Si", 0.1251, 0.3791, 0.3934], ["Si", 0.3714, 0.1236, 0.391], ["Si", 0.1315, 0.8662, 0.3915], ["Si", 0.379, 0.6298, 0.3865], ["Si", 0.6217, 0.3757, 0.392], ["Si", 0.8773, 0.1235, 0.3976], ["Si", 0.6151, 0.8961, 0.3908], ["Si", 0.8695, 0.6299, 0.3835], ["Si", 0.9994, 0.2494, 0.3494], ["Si", 0.2501, 0.998, 0.347], ["Si", 0.003, 0.7539, 0.3454], ["Si", 0.2499, 0.4993, 0.3473], ["Si", 0.4981, 0.2495, 0.3481], ["Si", 0.7547, 0.0059, 0.3488], ["Si", 0.5042, 0.7565, 0.3457], ["Si", 0.7436, 0.4955, 0.345], ["Si", 0.125, 0.125, 0.3029], ["Si", 0.375, 0.375, 0.3029], ["Si", 0.125, 0.625, 0.3029], ["Si", 0.375, 0.875, 0.3029], ["Si", 0.625, 0.125, 0.3029], ["Si", 0.875, 0.375, 0.3029], ["Si", 0.625, 0.625, 0.3029], ["Si", 0.875, 0.875, 0.3029], ["Si", 0.0, 0.0, 0.2596], ["Si", 0.25, 0.25, 0.2596], ["Si", 0.0, 0.5, 0.2596], ["Si", 0.25, 0.75, 0.2596], ["Si", 0.5, 0.0, 0.2596], ["Si", 0.75, 0.25, 0.2596], ["Si", 0.5, 0.5, 0.2596], ["Si", 0.75, 0.75, 0.2596], ["Si", 0.125, 0.375, 0.2163], ["Si", 0.375, 0.125, 0.2163], ["Si", 0.125, 0.875, 0.2163], ["Si", 0.375, 0.625, 0.2163], ["Si", 0.625, 0.375, 0.2163], ["Si", 0.875, 0.125, 0.2163], ["Si", 0.625, 0.875, 0.2163], ["Si", 0.875, 0.625, 0.2163], ["Si", 0.0, 0.25, 0.1731], ["Si", 0.25, 0.0, 0.1731], ["Si", 0.0, 0.75, 0.1731], ["Si", 0.25, 0.5, 0.1731], ["Si", 0.5, 0.25, 0.1731], ["Si", 0.75, 0.0, 0.1731], ["Si", 0.5, 0.75, 0.1731], ["Si", 0.75, 0.5, 0.1731], ["Si", 0.125, 0.125, 0.1298], ["Si", 0.375, 0.375, 0.1298], ["Si", 0.125, 0.625, 0.1298], ["Si", 0.375, 0.875, 0.1298], ["Si", 0.625, 0.125, 0.1298], ["Si", 0.875, 0.375, 0.1298], ["Si", 0.625, 0.625, 0.1298], ["Si", 0.875, 0.875, 0.1298], ["Si", 0.0047, 0.9975, 0.0867], ["Si", 0.2452, 0.2515, 0.0879], ["Si", 0.0019, 0.4991, 0.0856], ["Si", 0.2497, 0.7491, 0.0851], ["Si", 0.5041, 0.9993, 0.0868], ["Si", 0.7484, 0.2492, 0.0868], ["Si", 0.5016, 0.5046, 0.0853], ["Si", 0.7473, 0.7487, 0.0849], ["Si", 0.1248, 0.3707, 0.0416], ["Si", 0.3721, 0.1259, 0.0481], ["Si", 0.1261, 0.8743, 0.0409], ["Si", 0.3771, 0.6293, 0.0401], ["Si", 0.629, 0.378, 0.043], ["Si", 0.8771, 0.1228, 0.0459], ["Si", 0.6269, 0.8792, 0.0404], ["Si", 0.8738, 0.6205, 0.0423], ["Si", 0.9814, 0.2549, 0.0001], ["Si", 0.2733, 0.9899, 0.0017], ["Si", 0.9763, 0.7664, 0.0004], ["Si", 0.27, 0.4786, 0.0002], ["Si", 0.4726, 0.2727, 0.0075], ["Si", 0.7807, 0.984, 0.0002], ["Si", 0.4782, 0.7816, 0.9973], ["Si", 0.7809, 0.4687, 0.9978], ["Ti", 0.8439, 0.2407, 0.6164], ["Ti", 0.3421, 0.5718, 0.5135], ["Si", 0.4744, 0.3575, 0.6969], ["O", 0.5777, 0.4617, 0.7109], ["Ti", 0.7126, 0.7391, 0.6553], ["O", 0.701, 0.8658, 0.9081], ["O", 0.3499, 0.4054, 0.5489], ["O", 0.8029, 0.46, 0.8559], ["O", 0.2402, 0.7587, 0.9104], ["O", 0.4247, 0.4597, 0.787], ["N", 0.5799, 0.0819, 0.8936], ["O", 0.1893, 0.5638, 0.5536], ["O", 0.7256, 0.1458, 0.6357], ["Si", 0.9833, 0.8688, 0.6552], ["Ti", 0.288, 0.0151, 0.7702], ["Si", 0.3318, 0.5156, 0.8224], ["Ti", 0.0768, 0.4927, 0.819], ["O", 0.5406, 0.9703, 0.5585], ["O", 0.2848, 0.8054, 0.5863], ["O", 0.2485, 0.4077, 0.8423], ["Ti", 0.9573, 0.267, 0.7638], ["N", 0.3299, 0.4229, 0.7067], ["Ti", 0.6843, 0.4695, 0.6587], ["N", 0.2287, 0.5789, 0.7814], ["Ti", 0.5104, 0.2305, 0.9093], ["O", 0.4827, 0.8461, 0.8747], ["O", 0.9968, 0.1743, 0.6282], ["O", 0.6781, 0.8598, 0.616], ["Ti", 0.7481, 0.904, 0.7218], ["O", 0.3705, 0.1439, 0.5427], ["O", 0.5216, 0.2011, 0.9665], ["O", 0.2223, 0.0306, 0.6211], ["O", 0.7361, 0.517, 0.9519], ["O", 0.7272, 0.2706, 0.4843], ["Si", 0.2166, 0.4325, 0.5787], ["Ti", 0.4303, 0.8133, 0.7182], ["Ti", 0.1258, 0.1489, 0.5931], ["N", 0.2401, 0.693, 0.4811], ["O", 0.0027, 0.9057, 0.4801], ["O", 0.4628, 0.9538, 0.7521], ["O", 0.3952, 0.1355, 0.7929], ["O", 0.1219, 0.1148, 0.4505], ["Ti", 0.131, 0.6322, 0.9211], ["O", 0.0702, 0.5612, 0.8729], ["O", 0.8115, 0.0552, 0.8712], ["N", 0.5016, 0.2194, 0.7176], ["O", 0.7871, 0.9584, 0.5443], ["O", 0.063, 0.7436, 0.7438], ["Ti", 0.1138, 0.9837, 0.8508], ["N", 0.9584, 0.5593, 0.782], ["N", 0.0639, 0.2674, 0.7152], ["O", 0.4261, 0.4955, 0.472], ["O", 0.8771, 0.8733, 0.9886], ["Si", 0.3507, 0.5283, 0.7465], ["Ti", 0.0779, 0.737, 0.4882], ["O", 0.8834, 0.3932, 0.4446], ["N", 0.3779, 0.8839, 0.4512], ["O", 0.7519, 0.0542, 0.9556], ["O", 0.8184, 0.3833, 0.6444], ["O", 0.3665, 0.8429, 0.6656], ["O", 0.5299, 0.7397, 0.951], ["O", 0.066, 0.9617, 0.9081], ["O", 0.6258, 0.6472, 0.8826], ["N", 0.6289, 0.6268, 0.4476], ["Ti", 0.9546, 0.6251, 0.7245], ["O", 0.213, 0.5257, 0.9551], ["N", 0.1673, 0.2916, 0.5617], ["O", 0.274, 0.2796, 0.4799], ["O", 0.307, 0.9529, 0.8417], ["O", 0.7689, 0.89, 0.7771], ["Ti", 0.1239, 0.1314, 0.6857], ["Ti", 0.9531, 0.9313, 0.5506], ["O", 0.5924, 0.2119, 0.5493], ["O", 0.8212, 0.2773, 0.5611], ["O", 0.051, 0.521, 0.6979], ["Ti", 0.36, 0.9407, 0.6202], ["O", 0.0204, 0.7, 0.9565], ["Ti", 0.5455, 0.1008, 0.759], ["O", 0.9758, 0.9415, 0.8248], ["O", 0.5456, 0.3341, 0.6498], ["N", 0.8612, 0.8088, 0.6832], ["N", 0.6201, 0.7906, 0.7048], ["Si", 0.1118, 0.0927, 0.9283], ["O", 0.0015, 0.5989, 0.4696], ["O", 0.1628, 0.0941, 0.8017], ["N", 0.6849, 0.6048, 0.7852], ["O", 0.0359, 0.9814, 0.6829], ["O", 0.2762, 0.8339, 0.7561], ["O", 0.0483, 0.7718, 0.5479], ["O", 0.661, 0.4489, 0.5397], ["Ti", 0.8005, 0.4913, 0.7982], ["O", 0.2068, 0.2497, 0.6508], ["O", 0.885, 0.122, 0.7767], ["Si", 0.6986, 0.3046, 0.5329], ["Ti", 0.1576, 0.7119, 0.5913], ["O", 0.1932, 0.4792, 0.6262], ["Si", 0.1776, 0.7357, 0.7765], ["O", 0.4734, 0.0552, 0.639], ["Si", 0.5146, 0.0973, 0.5284], ["O", 0.3748, 0.8871, 0.9875], ["Ti", 0.6159, 0.5999, 0.5607], ["N", 0.4344, 0.6524, 0.7339], ["Si", 0.6683, 0.8885, 0.5649], ["Ti", 0.69, 0.499, 0.8961], ["O", 0.6639, 0.0502, 0.7123], ["Ti", 0.4681, 0.0518, 0.8485], ["O", 0.6229, 0.0785, 0.8099], ["Si", 0.7147, 0.0155, 0.9072], ["O", 0.0495, 0.3281, 0.8094], ["O", 0.8832, 0.3622, 0.9867], ["N", 0.6506, 0.5954, 0.6203], ["N", 0.5398, 0.0782, 0.4778], ["O", 0.4537, 0.6325, 0.5481], ["Ti", 0.3207, 0.785, 0.8626], ["O", 0.2289, 0.0633, 0.9592], ["O", 0.1681, 0.7788, 0.8263], ["O", 0.052, 0.0623, 0.5502], ["N", 0.1411, 0.1569, 0.8799], ["O", 0.0796, 0.757, 0.6405], ["O", 0.0228, 0.1788, 0.9575], ["Ti", 0.5804, 0.1493, 0.6665], ["Si", 0.585, 0.7742, 0.904], ["Ti", 0.1672, 0.3913, 0.6815], ["O", 0.6721, 0.7504, 0.5439], ["O", 0.819, 0.3579, 0.7609], ["O", 0.2488, 0.0735, 0.7198], ["Ti", 0.6182, 0.6205, 0.7352], ["O", 0.9418, 0.9152, 0.6076], ["N", 0.3841, 0.1907, 0.8712], ["O", 0.375, 0.6251, 0.852], ["O", 0.5777, 0.3791, 0.8946], ["Ti", 0.8262, 0.013, 0.8143], ["Ti", 0.2354, 0.2239, 0.8395], ["O", 0.375, 0.3758, 0.9889], ["O", 0.7684, 0.5872, 0.6954], ["Si", 0.2964, 0.2678, 0.5302]]}, "structure_after_r2scan": {"lattice_angstrom": [[10.88, 0.0, 0.0], [0.0, 10.88, 0.0], [0.0, 0.0, 31.429]], "sites_fractional": [["Si", 0.0267, 0.0002, 0.4359], ["Si", 0.2218, 0.217, 0.4343], ["Si", 0.9748, 0.4961, 0.4282], ["Si", 0.2971, 0.7623, 0.4357], ["Si", 0.4769, 0.9897, 0.4381], ["Si", 0.7795, 0.2822, 0.4339], ["Si", 0.5197, 0.5243, 0.4305], ["Si", 0.7063, 0.7169, 0.419], ["Si", 0.1264, 0.3763, 0.3934], ["Si", 0.3716, 0.1224, 0.3909], ["Si", 0.1312, 0.8614, 0.3923], ["Si", 0.3806, 0.6262, 0.3858], ["Si", 0.6232, 0.3703, 0.3914], ["Si", 0.8786, 0.1204, 0.3954], ["Si", 0.6179, 0.8914, 0.3907], ["Si", 0.8697, 0.6255, 0.383], ["Si", 0.0004, 0.2486, 0.3486], ["Si", 0.2499, 0.9963, 0.3472], ["Si", 0.0021, 0.7519, 0.3454], ["Si", 0.2492, 0.498, 0.3469], ["Si", 0.4967, 0.2477, 0.3473], ["Si", 0.7536, 0.0035, 0.3478], ["Si", 0.5048, 0.7549, 0.3454], ["Si", 0.7415, 0.4934, 0.3446], ["Si", 0.125, 0.125, 0.3029], ["Si", 0.375, 0.375, 0.3029], ["Si", 0.125, 0.625, 0.3029], ["Si", 0.375, 0.875, 0.3029], ["Si", 0.625, 0.125, 0.3029], ["Si", 0.875, 0.375, 0.3029], ["Si", 0.625, 0.625, 0.3029], ["Si", 0.875, 0.875, 0.3029], ["Si", 0.0, 0.0, 0.2596], ["Si", 0.25, 0.25, 0.2596], ["Si", 0.0, 0.5, 0.2596], ["Si", 0.25, 0.75, 0.2596], ["Si", 0.5, 0.0, 0.2596], ["Si", 0.75, 0.25, 0.2596], ["Si", 0.5, 0.5, 0.2596], ["Si", 0.75, 0.75, 0.2596], ["Si", 0.125, 0.375, 0.2163], ["Si", 0.375, 0.125, 0.2163], ["Si", 0.125, 0.875, 0.2163], ["Si", 0.375, 0.625, 0.2163], ["Si", 0.625, 0.375, 0.2163], ["Si", 0.875, 0.125, 0.2163], ["Si", 0.625, 0.875, 0.2163], ["Si", 0.875, 0.625, 0.2163], ["Si", 0.0, 0.25, 0.1731], ["Si", 0.25, 0.0, 0.1731], ["Si", 0.0, 0.75, 0.1731], ["Si", 0.25, 0.5, 0.1731], ["Si", 0.5, 0.25, 0.1731], ["Si", 0.75, 0.0, 0.1731], ["Si", 0.5, 0.75, 0.1731], ["Si", 0.75, 0.5, 0.1731], ["Si", 0.125, 0.125, 0.1298], ["Si", 0.375, 0.375, 0.1298], ["Si", 0.125, 0.625, 0.1298], ["Si", 0.375, 0.875, 0.1298], ["Si", 0.625, 0.125, 0.1298], ["Si", 0.875, 0.375, 0.1298], ["Si", 0.625, 0.625, 0.1298], ["Si", 0.875, 0.875, 0.1298], ["Si", 0.0023, 0.9994, 0.0869], ["Si", 0.2453, 0.2518, 0.0881], ["Si", 1.0, 0.5005, 0.0858], ["Si", 0.2484, 0.7508, 0.0852], ["Si", 0.5042, 0.9994, 0.0868], ["Si", 0.7458, 0.2517, 0.087], ["Si", 0.5006, 0.505, 0.0848], ["Si", 0.746, 0.7501, 0.0846], ["Si", 0.1222, 0.3709, 0.0423], ["Si", 0.3742, 0.128, 0.0483], ["Si", 0.1246, 0.8778, 0.0411], ["Si", 0.3744, 0.6308, 0.0397], ["Si", 0.6267, 0.3779, 0.0416], ["Si", 0.8734, 0.1249, 0.0464], ["Si", 0.6249, 0.8799, 0.039], ["Si", 0.8722, 0.6221, 0.0418], ["Si", 0.9765, 0.2588, 0.0015], ["Si", 0.2714, 0.9955, 0.0029], ["Si", 0.9757, 0.7696, 0.0009], ["Si", 0.267, 0.4776, 0.0013], ["Si", 0.4711, 0.2722, 0.0054], ["Si", 0.7806, 0.9862, 0.9999], ["Si", 0.4711, 0.7852, 0.9967], ["Si", 0.7776, 0.4718, 0.9974], ["Ti", 0.8521, 0.2221, 0.6121], ["Ti", 0.3448, 0.5579, 0.5115], ["Si", 0.4877, 0.3299, 0.6951], ["O", 0.588, 0.438, 0.7076], ["Ti", 0.7207, 0.7168, 0.6501], ["O", 0.6888, 0.8733, 0.9094], ["O", 0.3557, 0.3919, 0.5479], ["O", 0.795, 0.4715, 0.8557], ["O", 0.238, 0.7395, 0.9046], ["O", 0.442, 0.4485, 0.7832], ["N", 0.6041, 0.1015, 0.8882], ["O", 0.1966, 0.5507, 0.5566], ["O", 0.7363, 0.1208, 0.6296], ["Si", 0.9924, 0.8485, 0.6492], ["Ti", 0.3063, 0.9984, 0.7717], ["Si", 0.35, 0.5159, 0.8164], ["Ti", 0.0884, 0.5127, 0.819], ["O", 0.5425, 0.9541, 0.5573], ["O", 0.3008, 0.7997, 0.576], ["O", 0.2656, 0.4258, 0.8442], ["Ti", 0.966, 0.2731, 0.767], ["N", 0.3434, 0.3912, 0.705], ["Ti", 0.6877, 0.4473, 0.6537], ["N", 0.2464, 0.5602, 0.773], ["Ti", 0.5111, 0.2366, 0.9053], ["O", 0.4727, 0.8608, 0.8729], ["O", 0.0029, 0.1604, 0.628], ["O", 0.685, 0.8411, 0.6124], ["Ti", 0.7717, 0.8796, 0.7166], ["O", 0.3789, 0.1314, 0.5417], ["O", 0.5137, 0.2046, 0.9621], ["O", 0.2357, 0.0096, 0.614], ["O", 0.7307, 0.5197, 0.951], ["O", 0.7317, 0.2501, 0.4811], ["Si", 0.2264, 0.4162, 0.5792], ["Ti", 0.4426, 0.7955, 0.7097], ["Ti", 0.132, 0.1308, 0.5929], ["N", 0.2439, 0.6806, 0.4807], ["O", 0.9961, 0.9079, 0.4779], ["O", 0.4694, 0.9429, 0.7404], ["O", 0.4305, 0.101, 0.7922], ["O", 0.1209, 0.1122, 0.4496], ["Ti", 0.1234, 0.6246, 0.9217], ["O", 0.0572, 0.5532, 0.8747], ["O", 0.8302, 0.033, 0.8704], ["N", 0.5267, 0.1955, 0.7169], ["O", 0.7871, 0.9495, 0.5411], ["O", 0.089, 0.727, 0.7332], ["Ti", 0.124, 0.0133, 0.8507], ["N", 0.9676, 0.5703, 0.781], ["N", 0.0645, 0.251, 0.7169], ["O", 0.4246, 0.4829, 0.4692], ["O", 0.8773, 0.8764, 0.9877], ["Si", 0.3669, 0.5072, 0.7405], ["Ti", 0.0824, 0.7354, 0.4807], ["O", 0.8817, 0.3895, 0.4446], ["N", 0.3721, 0.8845, 0.4493], ["O", 0.7572, 0.0586, 0.9548], ["O", 0.8236, 0.3619, 0.6411], ["O", 0.3783, 0.8228, 0.6573], ["O", 0.5156, 0.7441, 0.9491], ["O", 0.08, 0.9751, 0.9071], ["O", 0.6191, 0.6589, 0.8813], ["N", 0.6253, 0.6236, 0.448], ["Ti", 0.9689, 0.6141, 0.7208], ["O", 0.2061, 0.5205, 0.9558], ["N", 0.1767, 0.2749, 0.5626], ["O", 0.2767, 0.2696, 0.4798], ["O", 0.2798, 0.9343, 0.8337], ["O", 0.8104, 0.8767, 0.7707], ["Ti", 0.1184, 0.1125, 0.6882], ["Ti", 0.9543, 0.9249, 0.5452], ["O", 0.6021, 0.1962, 0.5479], ["O", 0.8314, 0.2637, 0.5572], ["O", 0.0587, 0.4975, 0.6973], ["Ti", 0.3764, 0.9254, 0.6123], ["O", 0.0195, 0.7047, 0.9563], ["Ti", 0.5696, 0.0711, 0.7553], ["O", 0.004, 0.9488, 0.8202], ["O", 0.553, 0.3072, 0.6473], ["N", 0.8773, 0.7751, 0.6777], ["N", 0.6327, 0.7723, 0.7009], ["Si", 0.1143, 0.1051, 0.9304], ["O", 0.005, 0.5934, 0.4674], ["O", 0.1948, 0.1229, 0.8052], ["N", 0.6932, 0.6047, 0.7797], ["O", 0.0322, 0.9629, 0.679], ["O", 0.2989, 0.8155, 0.7561], ["O", 0.0547, 0.7696, 0.5407], ["O", 0.6689, 0.4327, 0.535], ["Ti", 0.81, 0.5009, 0.7982], ["O", 0.2107, 0.2177, 0.6541], ["O", 0.8882, 0.1315, 0.7821], ["Si", 0.7067, 0.288, 0.5295], ["Ti", 0.1676, 0.7143, 0.5819], ["O", 0.2098, 0.4448, 0.6283], ["Si", 0.1957, 0.7133, 0.7688], ["O", 0.484, 0.0381, 0.6375], ["Si", 0.5213, 0.0839, 0.5268], ["O", 0.369, 0.8917, 0.9863], ["Ti", 0.6229, 0.5842, 0.5554], ["N", 0.4444, 0.6315, 0.7235], ["Si", 0.6726, 0.8729, 0.5616], ["Ti", 0.681, 0.5095, 0.8953], ["O", 0.6865, 0.0255, 0.7078], ["Ti", 0.4948, 0.0395, 0.848], ["O", 0.645, 0.0326, 0.8081], ["Si", 0.726, 0.0178, 0.9063], ["O", 0.0607, 0.3463, 0.8099], ["O", 0.8806, 0.366, 0.9859], ["N", 0.6541, 0.5753, 0.6153], ["N", 0.5453, 0.0647, 0.4766], ["O", 0.4612, 0.617, 0.5452], ["Ti", 0.3086, 0.7733, 0.8559], ["O", 0.2301, 0.0772, 0.9617], ["O", 0.1686, 0.7256, 0.8199], ["O", 0.0499, 0.0574, 0.5487], ["N", 0.1415, 0.1809, 0.8839], ["O", 0.0982, 0.7476, 0.6334], ["O", 0.0166, 0.1805, 0.9592], ["Ti", 0.5978, 0.1254, 0.6631], ["Si", 0.5728, 0.7836, 0.9033], ["Ti", 0.1769, 0.3673, 0.6817], ["O", 0.6795, 0.7366, 0.5395], ["O", 0.8303, 0.3653, 0.7621], ["O", 0.2371, 0.051, 0.7247], ["Ti", 0.6273, 0.6024, 0.7288], ["O", 0.9453, 0.897, 0.6026], ["N", 0.3918, 0.1772, 0.8675], ["O", 0.3969, 0.6354, 0.8407], ["O", 0.5647, 0.3923, 0.8919], ["Ti", 0.842, 0.0006, 0.8123], ["Ti", 0.2397, 0.244, 0.8441], ["O", 0.3723, 0.3764, 0.9887], ["O", 0.7688, 0.5661, 0.6891], ["Si", 0.3026, 0.2538, 0.5296]]}, "definitions": "The barrier for holes is the channel's valence edge less the insulator's, and that for electrons is the insulator's conduction edge less the channel's. By our own rule, the glass's valence edge passes over one filled level for every 20 anions, which in oxides usually puts it 0.2 to 0.7 eV under the highest, and with nitrogen can put it further. Its conduction edge passes over up to as many empty levels that are spread over fewer than ten atoms.", "notes_on_the_results": {"why_null": "Most of this design's stacks have no gap, so charge can cross their interfaces and pin the line-up. The mean barriers are left null, as are those of each stack with no gap."}, "run_times": ["r²SCAN and HSE06 on the channel's crystal in our DFT code (8 atoms): 26 s on 16 vCPUs (Intel Xeon).", "melt, quench and vibrations of the glass with PET-MAD, 6 runs (113 atoms): 839 to 3,298 s each on 4 vCPUs (AMD EPYC, Intel Xeon).", "r²SCAN relaxation of the glass in our DFT code, 6 runs (113 atoms): 209 to 573 s each on 16 vCPUs (AMD EPYC).", "levels of the glass in our DFT code, once with HSE06 and twice with dielectric-dependent PBE0, 6 runs (113 atoms): 339 to 534 s each on 16 vCPUs (AMD EPYC, Intel Xeon).", "melt and quench of the insulator on the channel with PET-MAD, 10 runs (224 atoms): 439 to 985 s each on 16 vCPUs (AMD EPYC, Intel Xeon).", "r²SCAN relaxation of the stack in our DFT code, 10 runs (224 atoms): 109 to 257 s each on 16 vCPUs (AMD EPYC, Intel Xeon)."]}